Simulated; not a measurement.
{"formula": "Tl2S", "space_group": "R3", "property": "orbital make-up of the electronic states", "method": {"name": "r²SCAN+rVV10, with Löwdin's projections of the states", "program": "our DFT code", "known_error": "In our tests on 61 crystals, our DFT code and VASP agreed within 0.05 eV on a centre and 1 point on a share nine times in ten, but another choice of orbitals often changes a share by 10 to 60% of itself, and typically moves a centre by 0.1 eV, or by 0.3 for an early metal's d and 0.7 for a metal's p."}, "notes": ["Our DFT code projects the states on free atoms' orbitals, made orthogonal by Löwdin's method, and our own script averages over energy, so counts and shares are approximate.", "A shell's centre is the mean energy of the middle 80% of its filled states, over all its element's atoms, and its marks are the means around their 10% and 90% points. Its count includes its share of the bonds, so a formally empty shell has one too.", "Energies are from the valence-band top, and states are counted down to −17 eV. A shell may have gaps between its marks, so its centre is a mean and needn't be a level. Weight in a distant band can pull a mark far out, and the centre too.", "The shares of the highest filled and the lowest empty state are means over any states that are degenerate with them. Those within 0.3 eV can differ, since a flatter band nearby can outweigh that state.", "The rest of the states lies in shells that aren't named, such as most elements' outer s, or in no orbital, as between the atoms.", "These states are calculated without spin–orbit coupling, which would split Tl 6p.", "The remaining notes are on the crystal's structure and ground state.", "Without spin–orbit coupling, a narrow gap in r²SCAN+rVV10 of a compound of Sb, Te, Hg or Tl can be too wide as well as too narrow.", "With spin–orbit coupling a gap in r²SCAN+rVV10 is usually too narrow, so it needn't be nearer the real one than the gap without."], "caution": "The crystal's structure or ground state is in some doubt; see the notes after the results.", "structure": {"cell": {"a": 12.185, "c": 18.175}, "sites": [["Tl", "9b", 0.0758, 0.8754, 0], ["Tl", "9b", 0.0918, 0.5611, 0.9788], ["Tl", "9b", 0.0926, 0.5666, 0.3093], ["Tl", "9b", 0.197, 0.4231, 0.8488], ["Tl", "9b", 0.202, 0.0775, 0.8268], ["Tl", "9b", 0.2041, 0.0809, 0.4933], ["S", "3a", 0, 0, 0.1147], ["S", "3a", 0, 0, 0.3818], ["S", "3a", 0, 0, 0.7142], ["S", "9b", 0.0021, 0.6601, 0.1021], ["S", "9b", 0.0074, 0.3413, 0.7239]], "relaxed_in": "r²SCAN+rVV10", "starting_structure": "a measured one from the Crystallography Open Database"}, "values": {"filled_shells": {"Tl 6s": {"electrons_per_atom": 1.7, "centre_eV": -4.78, "lower_mark_eV": -6.9, "upper_mark_eV": -1.0}, "Tl 6p": {"electrons_per_atom": 1.1, "centre_eV": null, "lower_mark_eV": null, "upper_mark_eV": -1.0}, "S 3p": {"electrons_per_atom": 4.6, "centre_eV": -2.27, "lower_mark_eV": -5.7, "upper_mark_eV": -0.7}}, "shares_within_0.3_eV_of_the_valence_band_top_percent": {"S 3p": 55, "Tl 6s": 27, "Tl 6p": 15, "the rest": 2}, "shares_within_0.3_eV_of_the_conduction_band_bottom_percent": {"Tl 6p": 73, "Tl 6s": 9, "S 3p": 7, "the rest": 12}, "shares_of_the_highest_filled_state_percent": {"S 3p": 46, "Tl 6s": 33, "Tl 6p": 18, "the rest": 3}, "shares_of_the_lowest_empty_state_percent": {"Tl 6p": 70, "Tl 6s": 12, "S 3p": 8, "the rest": 10}}, "ground_state": {"method": "r²SCAN+rVV10", "program": "our DFT code", "energy_above_hull_meV_per_atom": 0, "magnetic_order": "none"}, "notes_on_the_results": {"notes": ["Part of Tl 6p lies far down, among the s bands, which pull its lower mark down to −12.1 eV, and can pull its centre too, which comes out at −4.00 eV, so neither is given as a value.", "The remaining notes are on the crystal's structure and ground state.", "The ground state's band edges weren't searched for again with spin–orbit coupling, so its gap with that may be too wide."]}, "run_times": {"this_property": ["Our DFT code, r²SCAN+rVV10 single point with density of states (27 atoms, 3×3×3 k-mesh, 6×6×6 k-mesh for the density of states): 72 s on 16 vCPUs (AMD EPYC)."]}}